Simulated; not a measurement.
{"formula": "Na4Al3Ta(PO4)6", "space_group": "P1", "property": "electric field gradients and quadrupole couplings", "method": {"name": "r²SCAN", "program": "dft", "known_error": "In our tests on 74 crystals, 83 quadrupole couplings of various elements lay typically 10% from the measured ones, and within 25% four times in five, though small ones can be far off."}, "notes": ["The gradients are for atoms at rest. Vzz is the tensor's principal value of largest size. A coupling is the size of eQVzz/h, for the isotope's tabulated quadrupole moment Q (Stone, IAEA, INDC(NDS)-0833, 2021). A site's number counts its element's sites in the structure's order.", "Spin–orbit coupling is left out, which can move the gradients at and beside Ta. In our tests it moved some heavy elements' by next to nothing, and Bi's in Bi₂Se₃ by over half.", "The remaining notes are on the crystal's structure and ground state.", "In a wide-gap oxide of Ti, V, Nb, Ta, Mo or W, the gap in r²SCAN is typically 0 to 15% below the measured edge of absorption, by our tests."], "caution": "Some of these results are doubtful; see the notes after them.", "values": {"sites": {"Na1": {"Vzz_1e21_V_per_m2": -1.45, "asymmetry": 0.23, "isotope": "23Na", "quadrupole_coupling_size_MHz": 3.65, "highest_NQR_line_MHz": 1.84}, "Na2": {"Vzz_1e21_V_per_m2": -1.44, "asymmetry": 0.32, "isotope": "23Na", "quadrupole_coupling_size_MHz": 3.62, "highest_NQR_line_MHz": 1.84}, "Na3": {"Vzz_1e21_V_per_m2": -1.47, "asymmetry": 0.39, "isotope": "23Na", "quadrupole_coupling_size_MHz": 3.7, "highest_NQR_line_MHz": 1.89}, "Na4": {"Vzz_1e21_V_per_m2": -1.38, "asymmetry": 0.35, "isotope": "23Na", "quadrupole_coupling_size_MHz": 3.46, "highest_NQR_line_MHz": 1.77}, "Al1": {"Vzz_1e21_V_per_m2": 0.3, "asymmetry": 0.26, "Vzz_axis": "towards a neighbouring O", "isotope": "27Al", "quadrupole_coupling_size_MHz": 1.07, "highest_NQR_line_MHz": 0.318}, "Al2": {"Vzz_1e21_V_per_m2": 0.37, "asymmetry": 0.83, "Vzz_axis": "at 42° to its shortest bond (to O)", "isotope": "27Al", "quadrupole_coupling_size_MHz": 1.3, "highest_NQR_line_MHz": 0.353}, "Al3": {"Vzz_1e21_V_per_m2": 0.42, "asymmetry": 0.72, "Vzz_axis": "at 41° to its shortest bond (to O)", "isotope": "27Al", "quadrupole_coupling_size_MHz": 1.48, "highest_NQR_line_MHz": 0.411}, "Ta": {"Vzz_1e21_V_per_m2": 3.65, "asymmetry": 0.65, "isotope": "181Ta", "quadrupole_coupling_size_MHz": 280, "highest_NQR_line_MHz": 57.3}, "P1": {"Vzz_1e21_V_per_m2": 2.97, "asymmetry": 0.11}, "P2": {"Vzz_1e21_V_per_m2": 2.99, "asymmetry": 0.52}, "P3": {"Vzz_1e21_V_per_m2": 3.03, "asymmetry": 0.71}, "P4": {"Vzz_1e21_V_per_m2": 3.24, "asymmetry": 0.5}, "P5": {"Vzz_1e21_V_per_m2": 2.54, "asymmetry": 0.63}, "P6": {"Vzz_1e21_V_per_m2": 3.27, "asymmetry": 0.48}, "O1": {"Vzz_1e21_V_per_m2": 10.1, "asymmetry": 0.23, "isotope": "17O", "quadrupole_coupling_size_MHz": 6.24, "highest_NQR_line_MHz": 1.85}, "O2": {"Vzz_1e21_V_per_m2": 10.1, "asymmetry": 0.15, "isotope": "17O", "quadrupole_coupling_size_MHz": 6.28, "highest_NQR_line_MHz": 1.88}, "O3": {"Vzz_1e21_V_per_m2": 10.1, "asymmetry": 0.08, "isotope": "17O", "quadrupole_coupling_size_MHz": 6.22, "highest_NQR_line_MHz": 1.86}, "O4": {"Vzz_1e21_V_per_m2": 10.2, "asymmetry": 0.27, "isotope": "17O", "quadrupole_coupling_size_MHz": 6.32, "highest_NQR_line_MHz": 1.87}, "O5": {"Vzz_1e21_V_per_m2": 10.2, "asymmetry": 0.21, "isotope": "17O", "quadrupole_coupling_size_MHz": 6.34, "highest_NQR_line_MHz": 1.88}, "O6": {"Vzz_1e21_V_per_m2": 10.0, "asymmetry": 0.12, "isotope": "17O", "quadrupole_coupling_size_MHz": 6.21, "highest_NQR_line_MHz": 1.86}, "O7": {"Vzz_1e21_V_per_m2": 9.44, "asymmetry": 0.13, "isotope": "17O", "quadrupole_coupling_size_MHz": 5.84, "highest_NQR_line_MHz": 1.75}, "O8": {"Vzz_1e21_V_per_m2": 9.49, "asymmetry": 0.22, "isotope": "17O", "quadrupole_coupling_size_MHz": 5.87, "highest_NQR_line_MHz": 1.75}, "O9": {"Vzz_1e21_V_per_m2": 10.3, "asymmetry": 0.13, "isotope": "17O", "quadrupole_coupling_size_MHz": 6.38, "highest_NQR_line_MHz": 1.91}, "O10": {"Vzz_1e21_V_per_m2": 10.1, "asymmetry": 0.21, "isotope": "17O", "quadrupole_coupling_size_MHz": 6.25, "highest_NQR_line_MHz": 1.86}, "O11": {"Vzz_1e21_V_per_m2": 9.35, "asymmetry": 0.16, "isotope": "17O", "quadrupole_coupling_size_MHz": 5.79, "highest_NQR_line_MHz": 1.73}, "O12": {"Vzz_1e21_V_per_m2": 10.4, "asymmetry": 0.14, "isotope": "17O", "quadrupole_coupling_size_MHz": 6.46, "highest_NQR_line_MHz": 1.93}, "O13": {"Vzz_1e21_V_per_m2": 10.1, "asymmetry": 0.32, "isotope": "17O", "quadrupole_coupling_size_MHz": 6.26, "highest_NQR_line_MHz": 1.84}, "O14": {"Vzz_1e21_V_per_m2": 9.38, "asymmetry": 0.21, "isotope": "17O", "quadrupole_coupling_size_MHz": 5.81, "highest_NQR_line_MHz": 1.73}, "O15": {"Vzz_1e21_V_per_m2": 10.2, "asymmetry": 0.31, "isotope": "17O", "quadrupole_coupling_size_MHz": 6.34, "highest_NQR_line_MHz": 1.87}, "O16": {"Vzz_1e21_V_per_m2": 9.43, "asymmetry": 0.04, "isotope": "17O", "quadrupole_coupling_size_MHz": 5.84, "highest_NQR_line_MHz": 1.75}, "O17": {"Vzz_1e21_V_per_m2": 10.0, "asymmetry": 0.21, "isotope": "17O", "quadrupole_coupling_size_MHz": 6.19, "highest_NQR_line_MHz": 1.84}, "O18": {"Vzz_1e21_V_per_m2": 9.42, "asymmetry": 0.23, "isotope": "17O", "quadrupole_coupling_size_MHz": 5.83, "highest_NQR_line_MHz": 1.73}, "O19": {"Vzz_1e21_V_per_m2": 10.5, "asymmetry": 0.12, "isotope": "17O", "quadrupole_coupling_size_MHz": 6.53, "highest_NQR_line_MHz": 1.95}, "O20": {"Vzz_1e21_V_per_m2": 10.8, "asymmetry": 0.09, "isotope": "17O", "quadrupole_coupling_size_MHz": 6.66, "highest_NQR_line_MHz": 1.99}, "O21": {"Vzz_1e21_V_per_m2": 10.1, "asymmetry": 0.25, "isotope": "17O", "quadrupole_coupling_size_MHz": 6.28, "highest_NQR_line_MHz": 1.86}, "O22": {"Vzz_1e21_V_per_m2": 10.3, "asymmetry": 0.18, "isotope": "17O", "quadrupole_coupling_size_MHz": 6.35, "highest_NQR_line_MHz": 1.89}, "O23": {"Vzz_1e21_V_per_m2": 10.0, "asymmetry": 0.32, "isotope": "17O", "quadrupole_coupling_size_MHz": 6.2, "highest_NQR_line_MHz": 1.82}, "O24": {"Vzz_1e21_V_per_m2": 10.4, "asymmetry": 0.28, "isotope": "17O", "quadrupole_coupling_size_MHz": 6.46, "highest_NQR_line_MHz": 1.91}}}, "structure": {"cell": {"a": 8.493, "b": 8.491, "c": 8.681, "alpha": 60.5, "beta": 60.63, "gamma": 60.04}, "sites": [["Na", "1a", 0, 0, 0], ["Na", "1a", 0.0997, 0.7515, 0.7421], ["Na", "1a", 0.364, 0.3597, 1.0122], ["Na", "1a", 0.6307, 0.2813, 0.2369], ["Al", "1a", 0.2563, 0.893, 0.3176], ["Al", "1a", 0.7599, 0.4037, 0.8032], ["Al", "1a", 0.9632, 0.6061, 0.1907], ["Ta", "1a", 0.4763, 0.1111, 0.6714], ["P", "1a", 0.0678, 0.2922, 0.0048], ["P", "1a", 0.1395, 0.2155, 0.4954], ["P", "1a", 0.3685, 0.7026, 0.01], ["P", "1a", 0.5715, 0.5168, 0.5035], ["P", "1a", 0.6544, 0.9963, 0.0054], ["P", "1a", 0.8768, 0.784, 0.4863], ["O", "1a", 0.0446, 0.8059, 0.4834], ["O", "1a", 0.0494, 0.4688, 0.026], ["O", "1a", 0.0992, 0.1069, 0.1681], ["O", "1a", 0.1233, 0.3916, 0.3209], ["O", "1a", 0.1662, 0.0361, 0.4748], ["O", "1a", 0.1951, 0.6849, 0.0116], ["O", "1a", 0.2508, 0.2637, 0.8301], ["O", "1a", 0.3279, 0.1831, 0.5178], ["O", "1a", 0.3346, 0.7341, 0.1815], ["O", "1a", 0.3907, 0.6892, 0.4855], ["O", "1a", 0.3979, 0.8845, 0.8366], ["O", "1a", 0.4689, 0.9802, 0.163], ["O", "1a", 0.5422, 0.5231, 0.9827], ["O", "1a", 0.5451, 0.3433, 0.5071], ["O", "1a", 0.5907, 0.4586, 0.692], ["O", "1a", 0.6304, 0.0393, 0.8201], ["O", "1a", 0.6835, 0.1701, 0.9894], ["O", "1a", 0.6996, 0.9754, 0.5038], ["O", "1a", 0.75, 0.5397, 0.3392], ["O", "1a", 0.8238, 0.6194, 0.6557], ["O", "1a", 0.8374, 0.8224, 0.018], ["O", "1a", 0.8944, 0.3223, 0.9693], ["O", "1a", 0.9084, 0.774, 0.3025], ["O", "1a", 0.9752, 0.2418, 0.675]], "relaxed_in": "r²SCAN", "starting_structure": "a calculated one from the Materials Project"}, "ground_state": {"method": "r²SCAN", "program": "dft", "energy_above_hull_meV_per_atom": 2, "magnetic_order": "none"}, "notes_on_the_results": {"notes": ["By Löwdin's projections, Al1's p orbital along the axis of Vzz holds 0.42 electrons, and the two across it 0.41 each on average; Al2's p orbital along the axis of Vzz holds 0.41 electrons, and the two across it 0.42 each on average; Al3's p orbital along the axis of Vzz holds 0.41 electrons, and the two across it 0.42 each on average. These counts move charge from anions to cations, so they compare only between sites with like neighbours, and to about 0.03 electron. In our tests an imbalance of under 0.2 electron followed the gradient poorly.", "Where the asymmetry is near 1, Vzz's sign and axis say little."]}, "run_times": {"this_property": ["r²SCAN single point with electric field gradients (38 atoms, 108 k-points): 51 s on 16 vCPUs (Intel Xeon).", "r²SCAN single point (38 atoms, 108 k-points): 54 s on 16 vCPUs (Intel Xeon).", "Together these used 28 vCPU-minutes."]}}